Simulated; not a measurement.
{"material": "amorphous SiO₂/largely crystalline HfO₂ with an oxide layer of 75% Ge and 25% Sr", "family": "dipole layers between amorphous silica and largely crystalline hafnia", "design": {"dopant": "Ge", "codopant": "Sr", "share": 25}, "added_cations_1e14_per_cm2": {"Ge": 5.44, "Sr": 1.81}, "method": "Learned potentials made this structure. NEP89 quenched the two films, and PET-MAD relaxed them, and then, with every mass set to 25 u, melted the middle of the stack at 5000 K, held it at 3200 K for 4.5 ps, cooled it to 1400 K in 9 ps and then to 100 K, and relaxed it. r²SCAN at 500 eV (PAW, Γ point, dipole correction) then relaxed it for up to 12 steps, towards 0.12 eV/Å. Atoms tagged 0 stayed where the potentials put them, and those tagged 2 moved as one body. The undoped stacks' and crystalline oxides' values were calculated beforehand in the DFT code, with the same PAW files. A threshold shift is the vacuum step of a blank, which is the same stack with a layer of HfO₂, less this stack's.", "check_against_measurements": "This method missed its check: for six elements, differences between mean shifts were 0.32 V off, where 0.25 was allowed and predicting no change gives 0.44. That supports a large change's direction, and not its size. The other quantities are unchecked. No measured shift was compared for Ge. Measured with Sr alone, in other stacks: the most negative of five caps of unknown dose (Kirsch et al., Applied Physics Letters, 2008), whose shifts were 0.25 to 0.6 V in size (Sivasubramani et al., VLSI Symposium 2007).", "limits": "There is no silicon channel, gate metal or fixed charge, and the layer was put at the interface by hand. The potentials have no explicit long-range electrostatics. PET-MAD's energies favour large dipoles more than r²SCAN's do, so it probably exaggerates differences between layers. The slab's free faces can set its gap. The melt's height is fixed by an assumed volume for each oxide, which the added thickness mostly repeats.", "note": "This is one small glass. Its step scatters from glass to glass by 0.6 to 1.2 V, depending on the layer, so only the mean of many is a prediction. A state's shares are as the DFT code divides it among the atoms, and another division would give other shares.", "zero_of_the_shifts": "The blank only adds HfO₂ to HfO₂, which should shift nothing, yet its vacuum step lies 0.26 ± 0.05 V from that of the stack with no layer, for an unknown cause. So the zero of these shifts is unsure by about that much, and those from the blank were mostly more negative than the measured ones.", "threshold_shift_of_all_cells_V": {"mean": -0.5, "standard_error": 0.07, "cells": 128, "mean_from_the_stack_with_no_layer": -0.235}, "r2SCAN": {"vacuum_step_hafnia_less_silica_eV": -0.27, "slab_gap_eV": 3.0, "highest_filled_state_shares": {"O": 0.94, "Si": 0.05, "Hf": 0.0, "Ge": 0.0, "Sr": 0.01}, "lowest_empty_state_shares": {"O": 0.59, "Si": 0.04, "Hf": 0.03, "Ge": 0.33, "Sr": 0.01}, "threshold_shift_V": -1.147, "largest_force_left_eV_per_angstrom": 0.117, "dopants": {"Ge": {"effective_coordination_number": 3.97, "oxygen_bond_angstrom": 1.766, "share_of_its_oxygens_on_Si": 0.45, "share_of_its_oxygens_on_Hf": 0.45}, "Sr": {"effective_coordination_number": 6.02, "oxygen_bond_angstrom": 2.568, "share_of_its_oxygens_on_Si": 0.46, "share_of_its_oxygens_on_Hf": 0.69}}, "Si_O_Si_bridges": 41, "oxygens_on_one_Si": 14, "O_O_bonds": 0}, "structure_from_the_learned_potentials": {"cell_angstrom": [10.5, 10.5, 29.0], "elements": "O O O O O O Si O O O O O Si Si O O Si O O Si O O Si Si O O O Si O Si Si O O O O O Si O O O Si O O Si Si Si O Si Si Si Si Si O O Si Si O O O O O Si O O Si O O O O O O O Hf O Hf Hf O Hf Hf Hf O Hf O O O O O O O Hf Hf O Hf Hf O O O O Hf O O O Hf O O O O Hf O O O O O Hf O O O Hf Hf Hf O Hf O O O Hf Hf O O O O O O O O O O Hf Hf O O O Hf O Ge O Sr O O Ge Ge O Sr Ge O O O O Ge O O O O Ge O O", "tags": "1101110100001111010000111111010101100110101000101111100111111001100000012111212122221221212121112122112121121112211121111222212211221222212111221111111111111111111111", "positions_angstrom": [[8.909, 3.923, 11.404], [3.582, 9.139, 12.713], [5.738, 10.232, 6.243], [6.278, 9.942, 11.837], [0.715, 6.211, 15.603], [4.62, 1.793, 10.404], [6.43, 6.566, 7.471], [1.51, 5.282, 10.888], [1.25, 0.537, 7.356], [0.655, 1.933, 5.236], [3.642, 8.702, 6.681], [6.142, 5.999, 8.993], [6.442, 4.504, 13.53], [4.934, 6.5, 9.913], [10.092, 1.228, 8.961], [5.046, 1.521, 12.942], [0.728, 7.141, 7.872], [2.233, 1.883, 9.408], [9.621, 7.134, 5.326], [8.644, 1.46, 8.21], [10.139, 5.967, 7.63], [3.02, 0.403, 5.563], [2.993, 4.965, 11.438], [0.593, 1.259, 12.845], [6.825, 0.19, 14.359], [10.089, 1.693, 11.625], [9.813, 6.414, 11.629], [0.854, 4.761, 14.904], [0.461, 9.756, 5.13], [6.476, 0.725, 12.844], [0.999, 1.764, 8.393], [4.102, 5.189, 10.291], [2.16, 6.698, 7.22], [0.714, 7.335, 9.447], [5.886, 3.778, 12.146], [4.944, 6.432, 6.757], [1.363, 0.512, 5.74], [8.036, 2.206, 9.593], [10.12, 0.865, 14.178], [7.773, 0.113, 7.984], [3.52, 0.889, 9.576], [8.379, 9.39, 5.814], [3.201, 6.135, 12.542], [7.14, 9.61, 6.871], [4.124, 10.233, 6.62], [3.674, 7.267, 7.392], [3.326, 3.478, 11.96], [10.28, 2.947, 6.22], [0.747, 6.737, 10.928], [9.977, 9.924, 14.911], [2.28, 9.379, 11.713], [8.678, 2.341, 11.125], [2.541, 4.636, 14.696], [0.056, 8.493, 7.277], [9.87, 8.713, 5.824], [4.718, 2.663, 11.806], [1.179, 10.308, 12.371], [1.572, 7.938, 11.631], [10.351, 9.642, 18.239], [0.792, 9.268, 15.503], [7.802, 5.355, 13.185], [9.252, 5.818, 6.273], [8.962, 2.128, 6.758], [7.606, 1.659, 12.18], [9.247, 5.115, 12.451], [9.746, 4.379, 5.63], [3.961, 7.389, 8.987], [6.796, 8.162, 7.534], [7.65, 5.815, 6.679], [4.055, 0.388, 8.114], [0.745, 3.134, 7.536], [3.0, 10.066, 10.406], [5.137, 6.655, 22.339], [2.556, 6.54, 17.974], [4.829, 0.042, 17.532], [8.859, 5.682, 18.49], [5.136, 2.771, 23.813], [6.514, 8.494, 19.728], [3.386, 4.067, 23.443], [1.499, 0.213, 18.725], [1.637, 2.771, 23.815], [6.888, 9.318, 23.44], [10.387, 0.288, 22.054], [6.886, 2.817, 21.858], [6.76, 10.053, 18.111], [5.139, 8.023, 23.81], [5.136, 10.463, 23.865], [1.932, 4.116, 20.013], [3.385, 2.816, 21.858], [1.229, 7.73, 16.753], [3.387, 9.317, 23.44], [8.456, 9.34, 19.871], [6.884, 4.067, 23.443], [10.459, 3.025, 19.742], [4.716, 9.433, 19.37], [1.645, 1.663, 20.202], [3.387, 0.289, 22.051], [3.25, 1.157, 18.256], [8.635, 6.653, 22.341], [10.39, 8.068, 21.854], [10.434, 1.655, 18.227], [8.674, 1.522, 20.185], [10.387, 9.315, 23.442], [1.612, 9.417, 20.189], [3.388, 5.54, 22.054], [1.503, 6.907, 20.246], [5.225, 1.689, 20.221], [1.636, 6.653, 22.338], [7.559, 2.169, 17.899], [5.151, 8.432, 16.66], [10.239, 7.165, 17.994], [8.637, 8.022, 23.812], [8.636, 10.464, 23.87], [6.973, 2.805, 19.756], [5.629, 8.364, 13.988], [3.883, 10.338, 15.601], [10.388, 2.815, 21.861], [8.636, 0.311, 18.439], [10.296, 8.234, 19.815], [3.553, 2.755, 19.553], [8.773, 10.221, 16.083], [5.138, 1.404, 22.34], [3.388, 8.066, 21.856], [1.636, 5.213, 23.866], [5.136, 5.213, 23.867], [6.073, 3.7, 16.895], [1.637, 1.403, 22.342], [8.638, 2.772, 23.815], [0.164, 4.608, 18.346], [5.474, 3.835, 18.887], [8.633, 5.213, 23.869], [6.885, 5.539, 22.053], [8.619, 4.095, 19.778], [6.89, 8.068, 21.855], [1.636, 8.022, 23.809], [6.889, 0.291, 22.052], [1.638, 10.462, 23.868], [3.18, 7.988, 19.662], [10.386, 4.067, 23.444], [5.282, 5.586, 16.57], [5.02, 7.066, 20.196], [8.832, 6.779, 20.223], [8.639, 1.404, 22.344], [10.384, 5.539, 22.055], [6.245, 6.989, 16.78], [0.567, 3.488, 15.79], [2.791, 2.234, 15.52], [5.189, 1.884, 16.741], [7.497, 7.624, 15.698], [5.213, 8.651, 12.272], [1.927, 4.973, 18.451], [9.05, 8.951, 13.956], [8.944, 2.586, 15.742], [4.27, 8.751, 15.112], [1.705, 2.167, 13.424], [5.313, 5.596, 13.981], [6.677, 3.527, 14.807], [2.983, 3.738, 17.761], [7.605, 9.192, 14.937], [3.161, 7.384, 15.072], [7.084, 7.098, 18.316], [2.538, 9.052, 17.814], [5.469, 7.349, 11.188], [3.624, 5.892, 14.199], [7.848, 4.722, 17.072], [10.372, 4.734, 13.573]]}, "structure_after_r2SCAN": {"cell_angstrom": [10.5, 10.5, 29.0], "elements": "O O O O O O Si O O O O O Si Si O O Si O O Si O O Si Si O O O Si O Si Si O O O O O Si O O O Si O O Si Si Si O Si Si Si Si Si O O Si Si O O O O O Si O O Si O O O O O O O Hf O Hf Hf O Hf Hf Hf O Hf O O O O O O O Hf Hf O Hf Hf O O O O Hf O O O Hf O O O O Hf O O O O O Hf O O O Hf Hf Hf O Hf O O O Hf Hf O O O O O O O O O O Hf Hf O O O Hf O Ge O Sr O O Ge Ge O Sr Ge O O O O Ge O O O O Ge O O", "tags": "1101110100001111010000111111010101100110101000101111100111111001100000012111212122221221212121112122112121121112211121111222212211221222212111221111111111111111111111", "positions_angstrom": [[8.836, 3.882, 11.307], [3.503, 9.102, 12.688], [5.738, 10.232, 6.243], [6.181, 9.919, 11.777], [0.61, 6.058, 15.44], [4.608, 1.729, 10.373], [6.43, 6.566, 7.471], [1.46, 5.226, 10.778], [1.25, 0.537, 7.356], [0.655, 1.933, 5.236], [3.642, 8.702, 6.681], [6.142, 5.999, 8.993], [6.384, 4.423, 13.464], [4.907, 6.458, 9.902], [10.089, 1.238, 8.955], [4.959, 1.487, 12.907], [0.728, 7.141, 7.872], [2.221, 1.857, 9.413], [9.621, 7.134, 5.326], [8.644, 1.46, 8.21], [10.139, 5.967, 7.63], [3.02, 0.403, 5.563], [2.929, 4.892, 11.358], [0.498, 1.143, 12.797], [6.711, 0.121, 14.302], [9.994, 1.646, 11.611], [9.768, 6.353, 11.586], [0.803, 4.602, 14.779], [0.461, 9.756, 5.13], [6.384, 0.688, 12.807], [0.999, 1.764, 8.393], [4.058, 5.145, 10.227], [2.16, 6.698, 7.22], [0.686, 7.347, 9.441], [5.819, 3.734, 12.062], [4.944, 6.432, 6.757], [1.363, 0.512, 5.74], [7.987, 2.176, 9.559], [10.023, 0.736, 14.119], [7.773, 0.113, 7.984], [3.493, 0.841, 9.574], [8.379, 9.39, 5.814], [3.116, 6.007, 12.506], [7.14, 9.61, 6.871], [4.124, 10.233, 6.62], [3.674, 7.267, 7.392], [3.244, 3.398, 11.865], [10.28, 2.947, 6.22], [0.705, 6.679, 10.896], [9.803, 9.781, 14.81], [2.21, 9.312, 11.67], [8.599, 2.297, 11.098], [2.497, 4.471, 14.631], [0.056, 8.493, 7.277], [9.87, 8.713, 5.824], [4.656, 2.615, 11.761], [1.041, 10.204, 12.249], [1.558, 7.843, 11.622], [10.153, 9.435, 18.123], [0.611, 9.098, 15.389], [7.782, 5.231, 13.167], [9.252, 5.818, 6.273], [8.962, 2.128, 6.758], [7.518, 1.622, 12.145], [9.204, 5.033, 12.384], [9.746, 4.379, 5.63], [3.961, 7.389, 8.987], [6.796, 8.162, 7.534], [7.65, 5.815, 6.679], [4.055, 0.388, 8.114], [0.745, 3.134, 7.536], [2.955, 10.008, 10.373], [4.922, 6.418, 22.204], [2.369, 6.346, 17.843], [4.649, -0.12, 17.46], [8.664, 5.483, 18.379], [4.921, 2.534, 23.677], [6.321, 8.288, 19.614], [3.171, 3.83, 23.307], [1.3, -0.001, 18.611], [1.422, 2.535, 23.679], [6.673, 9.082, 23.305], [10.172, 0.052, 21.919], [6.671, 2.581, 21.723], [6.566, 9.868, 18.004], [4.924, 7.787, 23.675], [4.921, 10.227, 23.729], [1.699, 3.905, 19.951], [3.17, 2.58, 21.722], [1.048, 7.547, 16.644], [3.172, 9.081, 23.305], [8.26, 9.132, 19.744], [6.669, 3.831, 23.307], [10.247, 2.812, 19.616], [4.52, 9.231, 19.27], [1.422, 1.447, 20.071], [3.172, 0.053, 21.915], [3.04, 0.965, 18.152], [8.42, 6.417, 22.205], [10.175, 7.831, 21.718], [10.224, 1.466, 18.075], [8.468, 1.311, 20.046], [10.172, 9.078, 23.306], [1.408, 9.192, 20.063], [3.173, 5.303, 21.918], [1.303, 6.661, 20.091], [5.014, 1.48, 20.067], [1.421, 6.417, 22.203], [7.351, 1.993, 17.762], [4.987, 8.261, 16.575], [10.048, 6.962, 17.858], [8.422, 7.786, 23.676], [8.421, 10.228, 23.734], [6.772, 2.607, 19.634], [5.54, 8.313, 13.94], [3.708, 10.19, 15.532], [10.172, 2.578, 21.725], [8.438, 0.104, 18.31], [10.087, 8.026, 19.689], [3.335, 2.558, 19.449], [8.614, 10.072, 15.993], [4.923, 1.168, 22.204], [3.173, 7.83, 21.72], [1.421, 4.976, 23.73], [4.921, 4.977, 23.732], [5.891, 3.516, 16.791], [1.422, 1.167, 22.206], [8.423, 2.536, 23.68], [-0.033, 4.411, 18.237], [5.3, 3.665, 18.773], [8.418, 4.976, 23.733], [6.67, 5.303, 21.917], [8.417, 3.887, 19.652], [6.675, 7.831, 21.719], [1.421, 7.785, 23.674], [6.674, 0.055, 21.917], [1.422, 10.226, 23.732], [2.996, 7.781, 19.533], [10.171, 3.831, 23.309], [5.1, 5.42, 16.429], [4.818, 6.852, 20.055], [8.621, 6.574, 20.096], [8.424, 1.168, 22.208], [10.169, 5.303, 21.919], [6.084, 6.819, 16.647], [0.461, 3.346, 15.666], [2.626, 2.056, 15.513], [4.978, 1.73, 16.647], [7.359, 7.49, 15.613], [5.136, 8.625, 12.23], [1.714, 4.817, 18.418], [8.854, 8.858, 13.831], [8.826, 2.469, 15.714], [4.119, 8.62, 15.034], [1.658, 2.004, 13.354], [5.28, 5.558, 13.869], [6.534, 3.396, 14.704], [2.774, 3.581, 17.712], [7.42, 9.064, 14.845], [3.041, 7.244, 14.959], [6.897, 6.9, 18.198], [2.353, 8.862, 17.695], [5.407, 7.29, 11.194], [3.578, 5.742, 14.155], [7.676, 4.538, 16.949], [10.376, 4.576, 13.413]]}, "run_times": ["melt and quench of 2 cells with the learned potential PET-MAD, 64 runs (166 atoms): 2,012 to 7,295 s each on 4 vCPUs (AMD EPYC, Intel Xeon).", "r²SCAN relaxation, 128 runs (166 atoms): 103 to 1,021 s each on 16 vCPUs (AMD EPYC, Intel Xeon).", "HSE06 single point, 4 runs (166 atoms): 735 to 802 s each on 16 vCPUs (AMD EPYC, Intel Xeon)."]}